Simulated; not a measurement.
{"formula": "Ca3Ag2Au", "space_group": "P4/mmm", "property": "plasma frequency and Fermi velocity", "method": {"name": "r²SCAN", "program": "The DFT code and BoltzTraP2 26.3.1", "known_error": "In our tests on 28 metals, its plasma frequencies missed the measured ones by 13% in the median and were mostly too high, most of all in the magnets Fe and FeSn, at 1.7 and 2.6 times the measured."}, "notes": ["BoltzTraP2 interpolated the bands from 889 irreducible k-points. The sums over the Fermi surface are at 300 K, without spin–orbit coupling. The plasma frequency is Drude's, unscreened. All electrons are taken to have one mean free path λ, which isn't calculated. Correlations that make electrons heavier are left out."], "structure": {"cell": {"a": 3.66, "c": 10.972}, "sites": [["Ca", "1a", 0, 0, 0], ["Ca", "2g", 0, 0, 0.3409], ["Ag", "2h", 0.5, 0.5, 0.168], ["Au", "1d", 0.5, 0.5, 0.5]], "relaxed_in": "r²SCAN", "starting_structure": "a calculated one from the Alexandria database"}, "values": {"plasma_frequency_eV": 6.04, "rms_fermi_velocity_1e5_m_per_s": 6.74, "resistivity_times_mean_free_path_1e-16_ohm_m2": 10.3, "lowest_plasma_frequency_eV": 5.95, "highest_plasma_frequency_eV": 6.21, "resistivity_times_mean_free_path_along_best_axis_1e-16_ohm_m2": 10.3, "resistivity_times_mean_free_path_along_worst_axis_1e-16_ohm_m2": 10.3}, "ground_state": {"method": "r²SCAN", "program": "dft", "energy_above_hull_meV_per_atom": 33, "magnetic_order": "none"}, "notes_on_the_results": {"notes": ["The plasma frequency is 5.95 eV in the ab plane and 6.21 along c, with a root mean square of 6.04. On their own k-mesh, these sums have 0.75 states per eV and atom at the Fermi level."]}, "run_times": {"this_property": ["r²SCAN single point with band energies, 2 runs (6 atoms, 288 k-points): 26 s (bands at 60 k-points) and 38 s (bands at 140 k-points) on 4 vCPUs (Intel Xeon).", "r²SCAN single point with band energies, 5 runs (6 atoms, 288 k-points): from 11 s (bands at 320 k-points) to 32 s (bands at 889 k-points) on 16 vCPUs, summing to 88 s.", "BoltzTraP2, band interpolation and Boltzmann transport, 4 runs (6 atoms, 7 bands): from 13 s (60 irreducible k-points) to 23 s (889 irreducible k-points) on 4 vCPUs (AMD EPYC), summing to 65 s.", "Together these used 32 vCPU-minutes."]}}